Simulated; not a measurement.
{"step": "CH3CO* → CH2CO* + H*", "face": "Pt(111)", "about": "Part of a network of reactions for the thermal atomic layer deposition of Pt on itself. The slab was cut from the crystal at rev-vdW-DF2's lattice (a = 3.954 Å), and is 6.8 Å thick, with its lowest 50% of atoms held. In rev-vdW-DF2's tests of this slab with Cl, CO and an adatom, a finer k-mesh than the energies' moved an energy of adsorption by up to 0.02 eV (1.5%), a wider cell (where the site was the same) by 0.03 eV (1.7%), and more held layers by 0.04 eV (2.7%), where the percentages are of those energies' mean size.", "method": "Plane-wave PAW DFT in our DFT code. rev-vdW-DF2 made the structures and vibrations, from starts that learned potentials proposed, and r²SCAN+rVV10, optB88-vdW and RPBE are single points on those structures. optB88-vdW is close kin to rev-vdW-DF2, so their agreement shows little, and RPBE has no dispersion, so it binds large fragments too weakly. A star marks what is adsorbed. Each fragment is alone in its cell on a clean face, where a film that grows is crowded and rough. Energies are electronic, with no zero-point energy unless they say so. The slab is Pt76, with its lowest 38 atoms held, in a cell of 1.29 nm² by 25 Å, with a dipole correction. Its k-mesh is 2×2 shifted for structures and 3×3 shifted for energies, which are extrapolated from a Gaussian smearing of 0.2 eV. Each energy had a search for lower electronic states. rev-vdW-DF2's also tested for a magnet, and the other methods have spin only where it found one. Wavenumbers are with the slab held still, so by the reduced mass the stretch of a bond to one of its atoms is too low, by up to about half where that atom is much the lighter. Reactants and products are each at their lowest found, and apart, from runs that aren't among those timed here. Atoms count as bonded within 1.22 times the sum of their covalent radii plus 0.1 Å, and hollows of different stacking aren't told apart.", "search": "The learned potential PET-MAD began 18 scans and 40 guesses with the bonds half made, and refined the lowest, which it also tried at 24 other places. Another learned potential climbed from 32 copies of the lowest tops. DFT tried 2 of the lowest paths, and a lower one may exist. Moves between sites and conformers are taken to be faster than the step. One calculator jumped between all these structures, which is the likely cause of any warning on its trajectory's energy.", "known_errors": ["Against 15 barriers of small molecules on Ru, Rh, Ir and NiAl, derived from measurements (three are those of functionals that match molecular beams, one of them RPBE), the mean absolute error was 0.41 eV (46% of the mean size) in rev-vdW-DF2, 0.50 (55%) in r²SCAN+rVV10, 0.35 (39%) in optB88-vdW and 0.16 (18%) in RPBE. On average rev-vdW-DF2 put the 7 from the gas 0.56 eV (77%) too low, the 5 splittings on the surface 0.29 eV (31%) too low and the 3 recombinations 0.28 eV (22%) too high. In rev-vdW-DF2, 29 differences between them of over 0.2 eV (0.87 on average) were 58% off, and 86% had the right sign. So rev-vdW-DF2 missed our pass mark (0.2 eV and 25%, with differences under 50% off and 85% right in sign). RPBE met it. Trends between faces are barely tested. No measured case had a halogen, a precursor or a large ligand, or was on Mo or a silicide.", "A random 162 steps were searched again on PET-MAD alone, about three times as hard and from another seed. In rev-vdW-DF2 its top was over 0.1 eV lower (about 14% of a typical barrier) in 24, and that much higher in 11. Only 10 of the lower ones were converged saddles that lead to the products, and those were at most 0.5 eV lower.", "As a test of the program alone, VASP made r²SCAN+rVV10 single points on the same structures for 1099 steps of smaller fragments without spin. Its barriers differed from our DFT code's by a mean 0.004 eV (0.6% of their mean size), and by at most 0.03."], "outcome": "The top is a saddle that was converged on DFT's forces, with a negative curvature along its mode. DFT relaxations from its two sides gave the structures before and after it. Those could stop at 0.05 eV/Å, so either may be a shelf and no true minimum.", "top_above_the_reactants_eV": {"rev-vdW-DF2": 0.98, "r²SCAN+rVV10": 1.01, "optB88-vdW": 1.05, "RPBE": 1.02, "range": "0.07 eV, 7% of their mean size (0.07 eV without RPBE)"}, "reaction_energy_eV": {"rev-vdW-DF2": 0.0, "r²SCAN+rVV10": -0.05, "optB88-vdW": 0.08, "RPBE": 0.08, "range": "0.13 eV, of values near zero (0.13 eV without RPBE)", "signs": "differ"}, "rates": {"about": "By transition-state theory, at kT/h over the highest in free energy of the top and the two sides, with no tunnelling, diffusion or count of equivalent paths. Where two fragments meet, a constant is per site, and is to be multiplied by both coverages. The adsorbate's atoms vibrate harmonically on a rigid slab, with imaginary modes and those under 50 cm⁻¹ raised to that, which understates the entropy of what is loosely bound.", "°C": [200, 300, 400], "forward": {"rev-vdW-DF2_zero_point_change_to_the_top_eV": -0.15, "rev-vdW-DF2_prefactor_over_the_top_at_300_°C_per_s": "9.6e+12", "log10_rate_constant_per_s": {"rev-vdW-DF2": [4.1, 5.7, 6.8], "r²SCAN+rVV10": [3.8, 5.4, 6.6], "optB88-vdW": [3.3, 5.0, 6.3], "RPBE": [3.7, 5.4, 6.5], "range": [0.8, 0.7, 0.5], "range_without_RPBE": [0.8, 0.7, 0.5]}}, "backward": {"rev-vdW-DF2_zero_point_change_to_the_top_eV": 0.01, "rev-vdW-DF2_prefactor_over_the_top_at_300_°C_per_s": "3.3e+13", "log10_rate_constant_per_s": {"rev-vdW-DF2": [2.9, 4.8, 6.2], "r²SCAN+rVV10": [2.1, 4.1, 5.6], "optB88-vdW": [2.9, 4.8, 6.2], "RPBE": [3.3, 5.1, 6.4], "range": [1.2, 1.0, 0.8], "range_without_RPBE": [0.8, 0.7, 0.6]}}}, "in_rev-vdW-DF2": {"apart": {"CH3CO*": "C to 1 Pt; O to 1 Pt", "CH2CO*": "C to 1 Pt (×2)", "H*": "H to 3 Pt"}, "along_the_path": {"before": {"eV_against_the_top_on_the_structures_mesh": -0.96, "parting_C1–H3_Å": 1.1, "bonded": "C to 1 Pt"}, "top": {"eV_against_the_top_on_the_structures_mesh": 0.0, "parting_C1–H3_Å": 1.47, "bonded": "C to 1 Pt (×2); H to 1 Pt"}, "after": {"eV_against_the_top_on_the_structures_mesh": -0.87, "parting_C1–H3_Å": 2.75, "bonded": "C to 1 Pt (×2); H to 3 Pt"}}, "at_the_top": {"bonds_to_the_slab_Å": {"C1–Pt(s)": [2.25], "H3–Pt(s)": [1.61], "C5–Pt(s)": [1.99]}, "own_bonds_Å": {"C1–H2": 1.1, "C1–H4": 1.1, "C1–C5": 1.53, "C5–O6": 1.2}, "bader_charge_e": 0.1, "bader_charges_e": {"C1": -0.1, "H2": 0.09, "H3": 0.11, "H4": 0.09, "C5": 0.96, "O6": -1.04}, "work_function_eV": {"clean": 5.95, "with_it": 5.67}, "d_band_centre_of_the_bonded_atoms_when_clean_eV": -2.18, "largest_move_of_a_slab_atom_Å": 0.17, "wavenumbers_cm-1": "729i 32 76 143 164 294 426 470 652 753 892 1107 1153 1338 1709 2033 2944 3030", "structure_Å": "C1 0.00 0.00 2.28; H2 0.69 -0.42 3.03; H3 1.22 0.52 1.65; H4 -0.45 0.93 2.66; C5 -1.11 -1.04 2.07; O6 -1.62 -1.62 2.99; Pt(s) 0.64 0.36 0.15; Pt(s) -1.61 -1.30 0.17"}}, "run_times": ["a search for a fragment's poses with the learned potential PET-MAD (82 atoms): 384 s on 16 vCPUs (AMD EPYC).", "a search for a step's saddles with the learned potential PET-MAD (82 atoms): 1,213 s on 16 vCPUs (Intel Xeon).", "rev-vdW-DF2 search for a saddle and its ends in our DFT code, with the learned potential PET-MAD choosing the steps (82 atoms): 1,665 s on 16 vCPUs (Intel Xeon).", "rev-vdW-DF2 relaxation of a slab in our DFT code (76 atoms): 85 s on 16 vCPUs (Intel Xeon).", "rev-vdW-DF2 single point on a slab in our DFT code, with a search for lower electronic states, 3 runs (76 to 82 atoms): 26 to 482 s each on 16 vCPUs (AMD EPYC).", "r²SCAN+rVV10 single point on a slab in our DFT code, with a search for lower electronic states, 2 runs (76 to 82 atoms): 201 to 577 s each on 16 vCPUs (AMD EPYC, Intel Xeon).", "optB88-vdW single point on a slab in our DFT code, with a search for lower electronic states, 2 runs (76 to 82 atoms): 106 to 119 s each on 16 vCPUs (AMD EPYC).", "RPBE single point on a slab in our DFT code, with a search for lower electronic states, 2 runs (76 to 82 atoms): 88 to 139 s each on 16 vCPUs (Intel Xeon).", "searches for saddles and their ends with a learned potential, and not DFT (82 atoms): 20 s on one shared H100.", "rev-vdW-DF2 force constants of an adsorbate by finite differences in our DFT code (82 atoms): 1,019 s on 16 vCPUs (AMD EPYC)."]}